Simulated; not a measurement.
{"what": "The passage of one Mn atom through monolayer h-BN with a 21.8° tilt boundary of pentagons and heptagons, with B–B bonds.", "series": ["Metals through monolayer h-BN with a 21.8° tilt boundary of pentagons and heptagons, with B–B bonds (the metal changes)", "Mn through openings in monolayer h-BN (the opening changes)"], "method": "Plane-wave PAW DFT in our DFT code, with a smooth cutoff about 510 eV, Gaussian smearing of 0.01 eV, a dipole correction and a search for lower electronic states at each minimum and top. Structures, and every value that names no other method, are from r²SCAN+rVV10 on Γ alone, at its own lattice constant. The values of HSE06+rVV10, rev-vdW-DF2, RPBE are single points at those structures, and not their own minima or saddles. HSE06's rVV10 has our DFT code's own fitted damping. RPBE has no dispersion. The periodic cell is neutral, with one guest, and the sheet free-standing, with no substrate, metal film or field. Energies are static, with no zero-point or thermal terms, and with collinear spin and no spin–orbit coupling.", "search": "The learned potential PET-MAD-S 1.6 proposed the structures: it dropped the atom on up to ten spots of each face (or of one, where they're alike) and put it at 16 random places in the sheet, all within 2.3 Å of the defect's middle, and relaxed 14 ways through, of which 2 had their minima relaxed in DFT. The minima and tops given here were then relaxed in r²SCAN+rVV10, with every atom free and the cell fixed, the tops by a climbing elastic band. The atom was also dropped into the widest channel in r²SCAN+rVV10 itself. The path is the lowest over all those hops, which may be joined through copies by symmetry. Hops that looked far lower than the highest weren't climbed. No path was tried on which the atom stays behind in place of one of the sheet's, so a lower route may exist.", "lab_check": "The barriers are unchecked, as we found no measured one for a metal's passage through a known opening. Against related measurements, mostly on supported sheets or bulk crystals, r²SCAN+rVV10 missed two of our marks. Taking a top under the free atom's energy plus 0.3 eV as passable, it gave 4 of 5 reported outcomes (3 of them inferred with DFT's help), but not the only one that was blocked, Au at bilayer silica. For K on graphene it gave a binding 46% (0.46 eV) stronger, and a height just over 7% lower, than those on graphite, against marks of 25% and 7%. It met our marks on 6 bond lengths in graphene's holes (1.2% off on average; 4 are EXAFS fits of N-doped carbon powders) and on adatoms' sites and magnetism (5 of 6 right, but not Co's site).", "known_errors": "The search can miss a lower path or minimum. A second one, with other random starts and twice the effort, moved 5 of 58 random cases' barriers by over 0.1 eV: one down by 0.4 eV (53%), and four up by 8 to 14%. Another learned potential led DFT to a barrier over 0.1 eV lower in 2 of 27 (by 4 to 5%), and to such a deeper minimum in 1 of 28 (by 7% of its binding). Cells about twice as large moved 10 barriers by 0.05 eV on average (1.5% of their mean, but 45% of the smallest), and their binding energies by up to 7%, though the cases that depend most on the k-mesh weren't among them. In 4 cases VASP, on the same structures, differed by up to 0.02 eV in the barrier (at most 8%) and up to 0.13 eV in the binding energy (29% of that one).", "definitions": "A minimum counts if the guest has pulled none of the sheet's atoms from its place and lies within 3.1 Å of the defect's axis, or else only where no other was found. A landing is the lowest such one that an atom dropped from that side relaxed into, which can lie within the sheet, or at which the proposed paths stopped at over 0.5 Å from the middle on that side, if the way from there has the same top. A barrier is the path's top over that landing, so it leaves out the energy to get away again afterwards. The binding energy is the free atom's and the empty sheet's, less that of the deepest minimum that counts, which needn't lie on the path. A height is over the sheet's middle plane, as that lies about the atom. The solid metal is Mn started in its antiferromagnetic γ form, which in r²SCAN+rVV10 slides to bcc.", "empty_sheet": {"cell": "B48N48", "unstrained_lattice_constant_A": 2.499, "faces_are_alike": false, "widest_straight_channel_radius_to_the_nuclei_A": 1.59, "buckling_A": 2.13, "cell_moment_muB": {"r²SCAN+rVV10": 0.0, "HSE06+rVV10": 0.0, "rev-vdW-DF2": 0.0, "RPBE": 0.0}, "highest_filled_and_lowest_empty_level_from_the_upper_vacuum_eV": {"r²SCAN+rVV10": [-5.38, -2.05], "HSE06+rVV10": [-5.95, -1.81]}, "about": "The cell holds two opposed boundaries, 9.7 Å apart, and its sides were relaxed before the guest came. The second has the other element's like bonds, and the levels can be its."}, "free_atom_moment_muB": {"r²SCAN+rVV10": 5.0, "HSE06+rVV10": 5.0, "rev-vdW-DF2": 5.0, "RPBE": 5.0}, "outcome": "In r²SCAN+rVV10 the cell's moment is 5 μB at the upper landing and 3 at the top, so the barrier assumes that the spin changes freely on the way.", "energies": {"barrier_from_above_eV": {"r²SCAN+rVV10": 2.53, "HSE06+rVV10": 3.1, "rev-vdW-DF2": 1.91, "RPBE": 1.95}, "barrier_from_below_eV": {"r²SCAN+rVV10": 2.48, "HSE06+rVV10": 2.98, "rev-vdW-DF2": 1.92, "RPBE": 1.83}, "binding_energy_eV": {"r²SCAN+rVV10": 0.52, "HSE06+rVV10": 0.14, "rev-vdW-DF2": 0.34, "RPBE": 0.02}, "top_over_the_free_atom_eV": {"r²SCAN+rVV10": 2.01, "HSE06+rVV10": 2.96, "rev-vdW-DF2": 1.57, "RPBE": 1.93}, "deepest_minimum_over_the_solid_metal_eV": {"r²SCAN+rVV10": 2.93}, "top_over_the_solid_metal_eV": {"r²SCAN+rVV10": 5.47}, "deepest_minimum_over_an_adatom_on_the_perfect_sheet_eV": {"r²SCAN+rVV10": -0.35, "HSE06+rVV10": 0.04, "rev-vdW-DF2": -0.18, "RPBE": -0.09}, "top_over_an_adatom_on_the_perfect_sheet_eV": {"r²SCAN+rVV10": 2.18, "HSE06+rVV10": 3.14, "rev-vdW-DF2": 1.73, "RPBE": 1.86}}, "agreement": {"barrier_from_above": "The 4 functionals span 1.19 eV (47% of r²SCAN+rVV10's value), and agree on the sign.", "binding_energy": "The 4 functionals span 0.50 eV (96% of r²SCAN+rVV10's value), and agree on the sign.", "top_over_the_free_atom": "The 4 functionals span 1.39 eV (69% of r²SCAN+rVV10's value), and agree on the sign."}, "rates": {"about": "log₁₀ of the passages a second of an atom at the upper landing, by Arrhenius's law with an assumed, and not calculated, attempt frequency of 10¹³ per second. It leaves out getting away on the far side, and the atom's leaving by easier ways.", "at_100_C": {"r²SCAN+rVV10": -21.2, "HSE06+rVV10": -28.9, "rev-vdW-DF2": -12.8, "RPBE": -13.3, "spread_in_decades": 16.1}, "at_400_C": {"r²SCAN+rVV10": -5.9, "HSE06+rVV10": -10.2, "rev-vdW-DF2": -1.3, "RPBE": -1.6, "spread_in_decades": 8.9}}, "landing_from_above": {"height_A": 2.25, "nearest_neighbours_A": {"N": [2.41, 2.42], "B": [2.42, 2.43, 2.58]}, "guest_hirshfeld_moment_muB": 5.29, "guest_bader_charge_e": 0.51, "largest_move_of_a_sheet_atom_A": 0.06, "cell_moment_muB": {"r²SCAN+rVV10": 5.0, "HSE06+rVV10": 5.0, "rev-vdW-DF2": 5.0, "RPBE": 5.0}, "highest_filled_and_lowest_empty_level_from_the_upper_vacuum_eV": {"r²SCAN+rVV10": [-3.77, -2.45], "HSE06+rVV10": [-4.04, -2.28]}}, "landing_from_below": {"height_A": -1.88, "nearest_neighbours_A": {"B": [2.33, 2.33, 2.52], "N": [2.42, 2.43]}, "guest_hirshfeld_moment_muB": 5.14, "guest_bader_charge_e": 0.51, "largest_move_of_a_sheet_atom_A": 0.09, "cell_moment_muB": {"r²SCAN+rVV10": 5.0, "HSE06+rVV10": 5.0, "rev-vdW-DF2": 5.0, "RPBE": 5.0}, "highest_filled_and_lowest_empty_level_from_the_upper_vacuum_eV": {"r²SCAN+rVV10": [-3.95, -2.29], "HSE06+rVV10": [-4.2, -2.26]}}, "top_of_the_path": {"height_A": -0.01, "nearest_neighbours_A": {"N": [1.81, 2.04], "B": [1.84, 1.97, 2.06, 2.26]}, "guest_hirshfeld_moment_muB": 2.96, "guest_bader_charge_e": 0.85, "sheet_bonds_opened": ["B–N from 1.52 to 2.83 Å"], "largest_move_of_a_sheet_atom_A": 1.31, "cell_moment_muB": {"r²SCAN+rVV10": 3.0, "HSE06+rVV10": 3.0, "rev-vdW-DF2": 3.0, "RPBE": 3.0}, "highest_filled_and_lowest_empty_level_from_the_upper_vacuum_eV": {"r²SCAN+rVV10": [-4.14, -2.69], "HSE06+rVV10": [-4.41, -2.11]}, "energy_of_bending_the_sheet_alone_eV": 5.02}, "path": {"about": "From above to below, in r²SCAN+rVV10. Energies count from the landing from above, and the images' include the smearing's entropy.", "steps": [{"minimum_eV": 0.0, "height_A": 2.25, "nearest_neighbours_A": {"N": [2.41, 2.42], "B": [2.42, 2.43, 2.58]}}, {"hop": "climbed", "top_eV": 0.16, "images_height_A": [2.25, 2.3, 2.48, 2.34, 2.09], "images_eV": [0.0, 0.0, 0.16, 0.1, 0.02], "images_cell_moment_muB": [5.0, 5.0, 5.0, 5.0, 5.0]}, {"minimum_eV": 0.02, "height_A": 2.09, "nearest_neighbours_A": {"B": [2.25]}}, {"hop": "climbed", "top_eV": 2.53, "images_height_A": [2.09, 2.08, 1.84, 1.2, -0.01, -1.25, -1.77, -1.91, -1.88], "images_eV": [0.02, 0.15, 0.79, 1.64, 2.53, 1.7, 0.45, 0.13, 0.05], "images_cell_moment_muB": [5.0, 5.0, 5.0, 3.0, 3.0, 5.0, 5.0, 5.0, 5.0]}, {"minimum_eV": 0.05, "height_A": -1.88, "nearest_neighbours_A": {"B": [2.33, 2.33, 2.52], "N": [2.42, 2.43]}}], "crosses_this_far_from_the_axis_A": 0.4}, "structures": {"about": "Cartesian positions in Å, from r²SCAN+rVV10, of the guest and of 24 of the sheet's atoms about its way.", "cell": [[13.252, 0.0, 0.0], [0.0, 19.331, 0.0], [0.0, 0.0, 14.0]], "empty": ["N 2.84 1.18 1.08", "B 0.93 -3.14 0.40", "B 1.44 0.83 1.02", "B 1.44 -0.83 1.02", "N 0.45 -1.79 0.70", "B 3.67 0.00 1.03", "N 2.84 -1.18 1.08", "B -0.96 -1.41 0.66", "N -3.78 -1.18 1.08", "B -3.30 -2.42 0.64", "N -1.87 -2.55 0.48", "B -2.95 0.00 1.03", "N -1.51 0.00 0.80", "N -3.78 1.18 1.08", "B -3.30 2.42 0.64", "B -1.41 -3.88 0.17", "N -1.87 2.55 0.48", "B -1.41 3.88 0.17", "N 0.45 1.79 0.70", "B -0.96 1.41 0.66", "B 0.93 3.14 0.40", "N 0.00 4.20 0.11", "N 2.35 3.44 0.35", "B 3.33 2.42 0.64"], "landing_from_above": ["Mn 2.26 0.01 3.12", "N 2.86 1.17 1.08", "B 0.92 -3.14 0.43", "B 1.42 0.80 0.97", "B 1.42 -0.80 0.99", "N 0.43 -1.81 0.72", "B 3.70 0.00 0.97", "N 2.86 -1.16 1.10", "B -0.96 -1.41 0.67", "N -3.78 -1.17 1.08", "B -3.30 -2.42 0.65", "N -1.88 -2.55 0.48", "B -2.95 0.00 1.02", "N -1.51 0.00 0.79", "N -3.78 1.18 1.07", "B -3.30 2.42 0.62", "B -1.41 -3.89 0.19", "N -1.88 2.55 0.46", "B -1.41 3.89 0.16", "N 0.43 1.80 0.69", "B -0.96 1.41 0.65", "B 0.92 3.14 0.40", "N 0.00 4.20 0.10", "N 2.35 3.44 0.36", "B 3.33 2.42 0.65"], "landing_from_below": ["Mn 2.17 0.04 -0.99", "N 2.85 1.15 1.06", "B 0.92 -3.14 0.35", "B 1.42 0.80 1.08", "B 1.42 -0.81 1.04", "N 0.43 -1.80 0.68", "B 3.70 -0.01 1.01", "N 2.85 -1.17 1.00", "B -0.97 -1.42 0.65", "N -3.78 -1.18 1.06", "B -3.30 -2.42 0.60", "N -1.88 -2.55 0.43", "B -2.95 -0.01 1.03", "N -1.51 0.00 0.81", "N -3.78 1.17 1.11", "B -3.30 2.42 0.70", "B -1.41 -3.89 0.12", "N -1.88 2.55 0.53", "B -1.41 3.89 0.24", "N 0.43 1.80 0.76", "B -0.97 1.41 0.71", "B 0.92 3.14 0.47", "N 0.00 4.20 0.18", "N 2.35 3.45 0.42", "B 3.33 2.42 0.68"], "top_of_the_path": ["Mn -0.29 0.26 1.27", "N 2.93 1.21 1.15", "B 0.90 -3.25 0.65", "B 1.56 0.94 1.35", "B 1.43 -0.87 1.28", "N 0.40 -1.98 1.22", "B 3.70 0.01 0.97", "N 2.84 -1.16 1.05", "B -1.11 -1.85 1.42", "N -3.89 -1.29 1.16", "B -3.39 -2.57 0.83", "N -1.97 -2.87 0.91", "B -3.02 -0.21 1.53", "N -1.72 -0.64 1.93", "N -3.72 1.13 1.32", "B -3.28 2.49 1.07", "B -1.46 -4.08 0.37", "N -1.89 2.93 1.17", "B -1.39 4.16 0.61", "N 0.57 2.10 1.25", "B -0.87 2.00 1.37", "B 1.04 3.37 0.73", "N 0.04 4.38 0.45", "N 2.44 3.54 0.48", "B 3.40 2.46 0.69"]}, "run_times": ["relaxation with r²SCAN+rVV10 in our DFT code (2 atoms): 4 s on 8 vCPUs (AMD EPYC).", "starting structures, relaxed by the learned potential PET-MAD-S 1.6 (96 atoms): 117 s on 4 vCPUs (AMD EPYC).", "relaxation with r²SCAN+rVV10 in our DFT code (96 atoms): 33 s on 16 vCPUs (AMD EPYC).", "r²SCAN+rVV10 relaxations in our DFT code, with searches for lower electronic states, 13 runs (96 to 97 atoms): 25 to 621 s each on 16 vCPUs (AMD EPYC, Intel Xeon).", "a search for resting places and paths, by the learned potential PET-MAD-S 1.6 (97 atoms): 1,555 s on 8 vCPUs (AMD EPYC).", "r²SCAN+rVV10 climbing elastic band in our DFT code, with a search for lower electronic states at its top, 3 runs (97 atoms): 770 to 1,540 s each on 16 vCPUs (AMD EPYC, Intel Xeon).", "single points in our DFT code, with searches for lower electronic states, by r²SCAN+rVV10, rev-vdW-DF2, RPBE, 5 runs (1 to 97 atoms): 63 to 280 s each on 16 vCPUs (AMD EPYC, Intel Xeon).", "HSE06+rVV10 single point in our DFT code, started from r²SCAN+rVV10's, with searches for lower electronic states, 5 runs (1 to 97 atoms): 12 to 23 s each on one H200.", "single points in our DFT code, with searches for lower electronic states, by r²SCAN+rVV10 (96 atoms): 87 s on 16 vCPUs (AMD EPYC).", "r²SCAN+rVV10 relaxation of the solid metal in our DFT code (2 atoms): 24 s on 8 vCPUs (AMD EPYC)."]}